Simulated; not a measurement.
{"subject": "A step of wet etching: the Si–N bond of Si(CH₃)(OH)₂–NHSiH₃, attacked in water by H₂PO₄⁻, with 3 further water molecules", "context": "The cluster is a free molecule that stands for one site of SiCN, with no lattice to hold it. The etchant is met in hot phosphoric acid. Clusters and etchants are crossed systematically, so this needn't be a workable etch, and one step's rate isn't a film's etch rate.", "cluster_smiles": "C[Si:1](O)(O)[NH:2][SiH3]", "etchant_smiles": "[O-:3]P(O)(O)=O", "numbered_atoms": "1 is the centre, 2 leaves it, and 3 or an atom like it attacks. Protons on N, O, S and halogens are free to move, so the names are of the starting forms.", "total_charge": -1, "method": {"search": "A learned potential (OrbMol-v2), with a correction for the solvent that we fitted to DFT, searched at random for the complexes, intermediates and saddles, with protons passing directly or by way of the other molecules. It kept only paths on which the named etchant breaks the named bond, though a water may bind the centre too, and which leave the cluster's other bonds whole. So an attack by another of the molecules, on another bond or on a capping group may be faster. Most of that search ran on a quicker network that we taught to copy the potential, which then refined the lowest. All structures are closed shells, so no path by way of radicals, or of the solid's own electrons and holes, was searched.", "structures_and_vibrations": "B3LYP-D4 in PySCF, in a C-PCM continuum of water with SMD's radii (but at least 2 Å for metals), then converged the lowest candidates, followed each saddle downhill to both its ends by relaxations in short steps, and gave the vibrations, by differences of its forces. Its basis is def2-SVP on H to F, and def2-TZVP on heavier atoms without the main groups' f functions, with diffuse functions on N, chalcogens and halogens. Every structure, vibration and energy here is from DFT or beyond. ", "energies": "Final energies are single points by PySCF, in the def2-TZVPD basis with density fitting, in SMD's continuum of water at 25 °C, with SMD18's radii for Br and I and at least 2 Å for each metal. Elements past Kr have def2's scalar-relativistic core potentials, and there is no other relativity, no spin–orbit coupling and no counterpoise correction. The second continuum is C-PCM, with 1.2 times the van der Waals radii (1.32 Å for H, and at least 2.4 Å for metals) and no surface tensions. The values in a vacuum are on the same structures. There most ions with two or more negative charges don't bind their last electrons, which only the basis holds in. CCSD(T) is a composite estimate of its basis limit in a vacuum, with ωB97M-V's solvation energy added: Hartree–Fock in quadruple zeta, MP2's correlation extrapolated from triple and quadruple zeta (both by PySCF), and Psi4's DLPNO-CCSD(T) less its local MP2 in triple zeta, with its normal cut-offs, but for a tight one on pairs and looser ones on triples. The bases are jun-cc-pV(n+d)Z for H, B to F and Al to Cl, cc-pwCVnZ for the d block, and aug-cc-pwCVnZ less its highest diffuse shell for the heavier p block, with core potentials from Cu on. The d block's outer cores and the heavier p block's d shells are correlated, and other cores are frozen. On 14 small reactions of ours, the local approximation was 0.014 eV (0.6% of their mean size) from canonical CCSD(T) on average, and at most 0.04 eV (3%), and bound every complex a little too weakly.", "charges_and_bond_orders": "Charges, Wiberg's bond orders (both in intrinsic atomic orbitals) and frontier levels are ωB97M-V's in SMD. Atoms are numbered by their lines in that point's own structure, and angles are in degrees.", "free_energies": "A free energy adds to each method's energy the zero-point and thermal terms of a rigid rotor and harmonic oscillator, with Grimme's free-rotor entropy for soft modes, at 1 mol/L. Each state is the lowest arrangement that was found for it, with no symmetry number or entropy of conformers, so values are for one bond. Changes of conformer and of hydrogen bonds, the moves of protons away from an intermediate's centre or within the reactants' and products' complexes, and a metal's uptake of water are all taken to be fast.", "barriers_and_rates": "The barrier is the largest rise in free energy along the path, from the separate reactants, their complex, or any intermediate that is reached before that rise's top. B3LYP-D4, with estimated thermal terms, judges which minima off the path are so reached. But where such a minimum seemed deep enough to raise the barrier, and its way in lay within about 30 kJ/mol of that top, ωB97M-V at 25 °C settles it for all methods. Every method's barrier is along the path that is lowest by ωB97M-V, which needn't be its own lowest. Rates are Eyring's, with no tunnelling or recrossing. The continuum is that of pure water at 25 °C at every temperature, which is a rough stand-in for a hot or concentrated bath, and its own entropy is counted in the energy. Bringing molecules together costs a gas's entropy here, so a barrier from the separate reactants probably grows too fast with temperature, by roughly 15 kJ/mol in 100 K, and these rates give no reliable activation energy."}, "known_errors": "These calculations missed their check against measurements, in every method. On 31 measured rates of molecules in water, ωB97M-V's barriers are 13 kJ/mol (17%) off on average, which is over a hundredfold in rate. It orders 49 of 53 clearly different pairs of molecules' rates rightly, but its differences are about as far off as the measured ones are large. Against 19 etch rates of Si, Ge and their compounds, each taken as one site's barrier, it's 27 kJ/mol (30%) off, and orders only 16 of 21 clear pairs rightly, so it doesn't predict selectivities. Its 22 activation energies are 30 kJ/mol (51%) too low on average. No molecule tested an oxidation, fluoride's attack on Si, or any bond of Si or Ge but Si–O, and nothing tested HfO₂, ZrO₂, a low-k film or any III–V compound but AlN. For Si–N bonds, ωB97M-V's barriers are 38 kJ/mol (40%) too low on average against six etch rates of silicon nitride, and they wrongly make it faster than silica in dilute HF. In our own tests, three new searches in place of the one, with an earlier and less thorough way of following them up, moved 102 barriers by 4 kJ/mol (6%) on average, 13 of them by over 10, and by at most 26. Converging and vibrating the structures again in a triple-zeta basis on every atom moved 21 smaller cases' barriers by 1.2 kJ/mol (1.4%) on average, and by at most 4. The forces leave out the grid's response. Adding it, on a finer grid, moved 34 structures' free energies by 0.3 kJ/mol on average (0.4% of a typical barrier), and by at most 3.", "separate_reactants": {"about": "The zero of every level is the cluster alone at 1 mol/L, and the etchant together with its waters at 1 mol/L, each in the continuum.", "cluster": {"centre": "Si2", "centre's_charge": 1.8, "centre's_neighbours": [{"atoms": "Si2–N5", "group": "NH(Si), which leaves", "length_ang": 1.716, "bond_order": 0.78, "charge": -1.21, "hydrogen_bonds_accepted": 0}, {"atoms": "Si2–C1", "group": "CH₃", "length_ang": 1.847, "bond_order": 0.8, "charge": -0.94, "angle_from_the_leaving_atom": 115}, {"atoms": "Si2–O3", "group": "OH", "length_ang": 1.658, "bond_order": 0.73, "charge": -0.91, "hydrogen_bonds_accepted": 0, "angle_from_the_leaving_atom": 102}, {"atoms": "Si2–O4", "group": "OH", "length_ang": 1.66, "bond_order": 0.74, "charge": -0.91, "hydrogen_bonds_accepted": 0, "angle_from_the_leaving_atom": 112}], "highest_filled_eV": -9.726, "lowest_empty_eV": 0.77, "imaginary_modes_counted_as_real_per_cm": ["8i"]}, "etchant_with_its_waters": {"molecules": "H₂PO₄⁻ + 3 H₂O", "highest_filled_eV": -10.132}}, "mechanism": "associative: the centre takes a new group, and the bond breaks afterwards", "lowest_path_found": [{"point": "the reactants' complex", "molecules": "Si₂CH₉NO₂ + H₂PO₄⁻ + 3 H₂O", "free_energy_at_25_C_kJ_per_mol": {"ωB97M-V": 10.7, "PBE0-D3(BJ)": 4.9, "r²SCAN-D4": 2.8, "LC-ωPBE-D3(BJ)": 10.5, "ωB97M-V in C-PCM": 7.4}, "energy_without_thermal_terms_by_ωB97M-V_kJ_per_mol": -57.0, "centre": "Si2", "centre's_charge": 1.77, "centre's_neighbours": [{"atoms": "Si2–N5", "group": "NH(Si), which leaves", "length_ang": 1.722, "bond_order": 0.77, "charge": -1.2, "hydrogen_bonds_accepted": 0}, {"atoms": "Si2–C1", "group": "CH₃", "length_ang": 1.844, "bond_order": 0.82, "charge": -0.93, "angle_from_the_leaving_atom": 115}, {"atoms": "Si2–O3", "group": "OH", "length_ang": 1.661, "bond_order": 0.73, "charge": -0.91, "hydrogen_bonds_accepted": 1, "angle_from_the_leaving_atom": 111}, {"atoms": "Si2–O4", "group": "OH", "length_ang": 1.656, "bond_order": 0.73, "charge": -0.91, "hydrogen_bonds_accepted": 1, "angle_from_the_leaving_atom": 106}]}, {"point": "saddle 1", "what": "Between the two ends of its descents, Si2–O11 forms.", "unstable_mode_per_cm": "76i", "that_mode_mostly_changes": ["Si2–O11"], "free_energy_at_25_C_kJ_per_mol": {"ωB97M-V": 64.3, "PBE0-D3(BJ)": 64.6, "r²SCAN-D4": 56.5, "LC-ωPBE-D3(BJ)": 65.3, "ωB97M-V in C-PCM": 70.8}, "energy_without_thermal_terms_by_ωB97M-V_kJ_per_mol": -14.1, "centre": "Si2", "centre's_charge": 1.76, "centre's_neighbours": [{"atoms": "Si2–N5", "group": "NH₂(Si), which leaves", "length_ang": 1.909, "bond_order": 0.49, "charge": -0.94, "hydrogen_bonds_accepted": 0}, {"atoms": "Si2–C1", "group": "CH₃", "length_ang": 1.848, "bond_order": 0.83, "charge": -0.92, "angle_from_the_leaving_atom": 101}, {"atoms": "Si2–O3", "group": "OH", "length_ang": 1.639, "bond_order": 0.78, "charge": -0.91, "hydrogen_bonds_accepted": 1, "angle_from_the_leaving_atom": 95}, {"atoms": "Si2–O4", "group": "OH", "length_ang": 1.629, "bond_order": 0.81, "charge": -0.92, "hydrogen_bonds_accepted": 0, "angle_from_the_leaving_atom": 94}, {"atoms": "Si2–O11", "group": "O(P)", "length_ang": 2.507, "bond_order": 0.16, "charge": -1.05, "hydrogen_bonds_accepted": 1, "angle_from_the_leaving_atom": 178}]}, {"point": "intermediate 1", "what": "an adduct", "molecules": "Si₂CH₁₁PNO₆⁻ + 3 H₂O", "free_energy_at_25_C_kJ_per_mol": {"ωB97M-V": 17.8, "PBE0-D3(BJ)": 21.2, "r²SCAN-D4": 14.8, "LC-ωPBE-D3(BJ)": 19.2, "ωB97M-V in C-PCM": 17.4}, "energy_without_thermal_terms_by_ωB97M-V_kJ_per_mol": -58.7, "centre": "Si2", "centre's_charge": 1.75, "centre's_neighbours": [{"atoms": "Si2–N5", "group": "NH₂(Si), which leaves", "length_ang": 2.123, "bond_order": 0.33, "charge": -0.94, "hydrogen_bonds_accepted": 0}, {"atoms": "Si2–C1", "group": "CH₃", "length_ang": 1.869, "bond_order": 0.78, "charge": -0.92, "angle_from_the_leaving_atom": 88}, {"atoms": "Si2–O3", "group": "OH", "length_ang": 1.666, "bond_order": 0.73, "charge": -0.93, "hydrogen_bonds_accepted": 0, "angle_from_the_leaving_atom": 84}, {"atoms": "Si2–O4", "group": "OH", "length_ang": 1.669, "bond_order": 0.73, "charge": -0.93, "hydrogen_bonds_accepted": 0, "angle_from_the_leaving_atom": 83}, {"atoms": "Si2–O10", "group": "O(P)", "length_ang": 1.793, "bond_order": 0.53, "charge": -0.98, "hydrogen_bonds_accepted": 1, "angle_from_the_leaving_atom": 177}]}, {"point": "saddle 2", "what": "Between the two ends of its descents, Si2–N5 breaks.", "unstable_mode_per_cm": "57i", "that_mode_mostly_changes": ["Si2–N5"], "free_energy_at_25_C_kJ_per_mol": {"ωB97M-V": 21.5, "PBE0-D3(BJ)": 23.6, "r²SCAN-D4": 18.7, "LC-ωPBE-D3(BJ)": 23.2, "ωB97M-V in C-PCM": 23.2}, "energy_without_thermal_terms_by_ωB97M-V_kJ_per_mol": -56.2, "centre": "Si2", "centre's_charge": 1.76, "centre's_neighbours": [{"atoms": "Si2–N5", "group": "NH₂(Si), which leaves", "length_ang": 2.288, "bond_order": 0.24, "charge": -0.96, "hydrogen_bonds_accepted": 0}, {"atoms": "Si2–C1", "group": "CH₃", "length_ang": 1.862, "bond_order": 0.81, "charge": -0.91, "angle_from_the_leaving_atom": 87}, {"atoms": "Si2–O3", "group": "OH", "length_ang": 1.675, "bond_order": 0.71, "charge": -0.89, "hydrogen_bonds_accepted": 1, "angle_from_the_leaving_atom": 80}, {"atoms": "Si2–O4", "group": "OH", "length_ang": 1.658, "bond_order": 0.75, "charge": -0.93, "hydrogen_bonds_accepted": 0, "angle_from_the_leaving_atom": 82}, {"atoms": "Si2–O9", "group": "O(P)", "length_ang": 1.747, "bond_order": 0.58, "charge": -1.0, "hydrogen_bonds_accepted": 0, "angle_from_the_leaving_atom": 177}]}, {"point": "the products' complex", "molecules": "SiCH₅PO₆²⁻ + SiH₆N⁺ + 3 H₂O", "free_energy_at_25_C_kJ_per_mol": {"ωB97M-V": -12.0, "PBE0-D3(BJ)": -20.1, "r²SCAN-D4": -23.7, "LC-ωPBE-D3(BJ)": -16.4, "ωB97M-V in C-PCM": -7.3}, "energy_without_thermal_terms_by_ωB97M-V_kJ_per_mol": -83.8, "centre": "Si2", "centre's_charge": 1.81, "centre's_neighbours": [{"atoms": "Si2–N5", "group": "NH₃(Si), which leaves", "length_ang": 4.55, "bond_order": 0, "charge": -0.81, "hydrogen_bonds_accepted": 0}, {"atoms": "Si2–C1", "group": "CH₃", "length_ang": 1.839, "bond_order": 0.82, "charge": -0.93}, {"atoms": "Si2–O3", "group": "OH", "length_ang": 1.647, "bond_order": 0.77, "charge": -0.94, "hydrogen_bonds_accepted": 0}, {"atoms": "Si2–O4", "group": "OH", "length_ang": 1.645, "bond_order": 0.76, "charge": -0.93, "hydrogen_bonds_accepted": 0}, {"atoms": "Si2–O9", "group": "O(P)", "length_ang": 1.655, "bond_order": 0.7, "charge": -1.0, "hydrogen_bonds_accepted": 0}]}], "barrier": {"at_25_C_kJ_per_mol": {"ωB97M-V": 64.3, "PBE0-D3(BJ)": 64.6, "r²SCAN-D4": 56.5, "LC-ωPBE-D3(BJ)": 65.3, "ωB97M-V in C-PCM": 70.8}, "range_over_the_methods_kJ_per_mol": 14.3, "that_range_as_percent_of_ωB97M-V's_barrier": 22, "by_ωB97M-V_it_runs": "from the separate reactants to saddle 1", "its_parts_by_ωB97M-V_kJ_per_mol": {"energy_in_a_vacuum": -23.5, "the_continuum": 9.5, "zero_point_energy": 18.4, "thermal_enthalpy": -4.4, "minus_T_times_entropy": 64.4}, "the_same_rise_by_the_structures'_B3LYP-D4_kJ_per_mol": 66.2}, "rates": [{"celsius": 25, "barrier_by_ωB97M-V_kJ_per_mol": 64.3, "log10_of_the_rate_per_second_with_1_mol_per_L_of_etchant": {"ωB97M-V": 1.5, "PBE0-D3(BJ)": 1.5, "r²SCAN-D4": 2.9, "LC-ωPBE-D3(BJ)": 1.4, "ωB97M-V in C-PCM": 0.4}, "log10_of_the_dilute_rate_constant_from_the_separate_reactants_by_ωB97M-V_L_per_mol_s": 1.5}, {"celsius": 80, "barrier_by_ωB97M-V_kJ_per_mol": 76.5, "log10_of_the_rate_per_second_with_1_mol_per_L_of_etchant": {"ωB97M-V": 1.5, "PBE0-D3(BJ)": 1.5, "r²SCAN-D4": 2.7, "LC-ωPBE-D3(BJ)": 1.4, "ωB97M-V in C-PCM": 0.6}}, {"celsius": 160, "barrier_by_ωB97M-V_kJ_per_mol": 94.5, "log10_of_the_rate_per_second_with_1_mol_per_L_of_etchant": {"ωB97M-V": 1.6, "PBE0-D3(BJ)": 1.5, "r²SCAN-D4": 2.5, "LC-ωPBE-D3(BJ)": 1.4, "ωB97M-V in C-PCM": 0.8}}], "net_reaction": {"about": "That bond's reaction with the neutral reagent, between separate molecules in the continuum with no explicit water, each at 1 mol/L but for water, which is pure. Against eight measured equilibria, ωB97M-V's net reactions are 28 kJ/mol (109%) too favourable for the four in which HF replaces a borate's OH, and 6 (47%) off on average for the rest.", "smiles": "C[Si](O)(O)N[SiH3] + O=P(O)(O)O >> C[Si](O)(O)OP(=O)(O)O + N[SiH3]", "free_energy_at_25_C_kJ_per_mol": {"ωB97M-V": -37.4, "PBE0-D3(BJ)": -35.6, "r²SCAN-D4": -38.9, "LC-ωPBE-D3(BJ)": -35.6, "CCSD(T)": -37.2, "ωB97M-V in C-PCM": -42.9}, "energy_without_thermal_terms_by_ωB97M-V_kJ_per_mol": -43.7}, "other_saddles_or_held_points": {"about": "These are the structures' own B3LYP-D4 energies, with no thermal terms, above the reactants' complex. None is on the paths above.", "list": [{"between": ["the reactants' complex", "an adduct"], "is_a_saddle": true, "energy_kJ_per_mol": 55.6, "changing_bonds_ang": ["Si–O 2.33"]}, {"between": ["the reactants' complex", "the products' complex"], "is_a_saddle": true, "energy_kJ_per_mol": 84.0, "changing_bonds_ang": ["Si–O 2.25"]}]}, "starts_in_the_search": 9978, "series": ["Si(OH)₂R–NHSiH₃, in which what changes is the group R on the centre", "Si(CH₃)(OH)₂–NHSiH₃ with each etchant"], "structures_ang": {"the separate cluster": ["C -0.008 -0.549 2.143", "Si 0.574 -0.243 0.418", "O 1.085 1.316 0.178", "O 1.817 -1.319 0.195", "N -0.629 -0.401 -0.797", "Si -1.190 0.758 -1.954", "H 0.818 -0.447 2.865", "H -0.801 0.164 2.418", "H -0.417 -1.569 2.237", "H 1.729 1.692 0.794", "H 2.208 -1.370 -0.691", "H -1.064 -1.321 -0.870", "H -2.268 0.112 -2.743", "H -0.120 1.199 -2.888", "H -1.734 1.979 -1.305"], "the reactants' complex": ["C -2.400 2.012 -0.193", "Si -0.650 1.491 0.070", "O 0.023 1.274 -1.434", "O -0.627 0.060 0.902", "N 0.291 2.591 1.002", "Si 1.138 2.293 2.481", "O 0.025 -3.574 0.336", "P 1.388 -2.875 -0.141", "O 1.265 -2.746 -1.732", "O 1.459 -1.480 0.459", "O 2.509 -3.813 0.159", "O 2.573 0.445 -1.075", "O -2.095 -1.984 -0.116", "O -0.764 -1.212 -2.489", "H -2.924 1.307 -0.858", "H -2.939 2.052 0.767", "H -2.442 3.014 -0.650", "H -0.797 -3.029 0.190", "H 0.171 -0.536 0.770", "H 0.412 3.528 0.615", "H 2.168 1.230 2.343", "H 0.225 1.873 3.576", "H 1.810 3.555 2.879", "H 0.524 -2.139 -2.043", "H 0.996 1.066 -1.409", "H 2.270 -0.291 -0.480", "H 3.065 1.051 -0.501", "H -2.975 -2.178 0.240", "H -1.764 -1.183 0.360", "H -1.413 -1.505 -1.815", "H -0.524 -0.299 -2.209"], "saddle 1": ["C -2.109 1.068 -1.500", "Si -0.425 0.377 -1.184", "O -0.295 -1.207 -0.782", "O 0.819 1.338 -0.755", "N 0.218 0.146 -2.968", "Si 2.016 -0.117 -3.159", "O 1.216 1.224 1.807", "P -0.234 1.137 2.311", "O -0.732 2.671 2.597", "O -0.370 0.357 3.604", "O -1.169 0.682 1.190", "O 0.240 -2.269 3.160", "O 2.001 -1.360 1.113", "O -1.851 -1.896 1.299", "H -2.855 0.570 -0.865", "H -2.402 0.937 -2.554", "H -2.126 2.144 -1.266", "H -0.871 -1.562 -0.051", "H 1.047 1.377 0.229", "H -0.302 -0.633 -3.397", "H 2.195 -0.776 -4.470", "H 2.460 -0.986 -2.057", "H 2.646 1.214 -3.139", "H -0.241 3.094 3.320", "H -0.055 0.968 -3.525", "H 0.933 -2.124 2.479", "H 0.013 -1.340 3.426", "H 1.828 -0.433 1.410", "H 1.378 -1.470 0.371", "H -1.778 -0.910 1.398", "H -1.197 -2.222 1.958"], "intermediate 1": ["C 2.321 -0.020 0.519", "Si 0.878 0.071 -0.667", "O 0.049 -1.336 -0.997", "O 0.720 1.383 -1.685", "N 2.184 -0.617 -2.192", "Si 1.579 -0.399 -3.858", "O -1.383 2.654 -0.568", "P -1.560 1.621 0.518", "O -2.819 0.786 0.476", "O -0.296 0.668 0.549", "O -1.496 2.405 1.915", "O -2.043 0.753 3.952", "O -2.297 -1.813 0.430", "O -0.637 -1.183 2.632", "H 2.846 -0.984 0.437", "H 2.007 0.117 1.563", "H 3.051 0.771 0.276", "H -0.780 -1.493 -0.490", "H 0.002 2.003 -1.408", "H 2.382 -1.601 -1.984", "H 0.114 -0.564 -3.893", "H 1.992 0.938 -4.329", "H 2.200 -1.434 -4.722", "H 3.079 -0.129 -2.076", "H -0.353 -0.514 1.970", "H -1.717 1.835 2.708", "H -1.589 0.984 4.777", "H -2.594 -0.858 0.434", "H -3.005 -2.316 0.001", "H -1.287 -1.701 2.119", "H -1.548 -0.027 3.591"], "saddle 2": ["C 2.543 -0.491 -1.259", "Si 0.860 -0.367 -0.471", "O 0.256 1.096 0.080", "O 0.224 -1.732 0.221", "N 1.951 -0.234 1.536", "Si 2.768 1.295 1.895", "O -2.345 -0.923 -2.777", "P -1.293 0.284 -2.619", "O -0.024 -0.399 -1.977", "O -1.829 1.303 -1.623", "O -1.001 0.781 -4.000", "O -3.188 0.321 0.549", "O -1.187 0.956 2.412", "O -2.475 -2.094 -0.361", "H 3.355 -0.803 -0.589", "H 2.488 -1.205 -2.096", "H 2.810 0.489 -1.687", "H -0.497 1.403 -0.486", "H -0.686 -1.973 -0.064", "H 2.581 -1.040 1.548", "H 3.867 1.086 2.872", "H 1.774 2.226 2.469", "H 3.342 1.843 0.648", "H 1.217 -0.442 2.219", "H -2.749 0.726 -0.242", "H -3.043 -2.837 -0.110", "H -2.589 0.554 1.294", "H -0.591 1.069 1.634", "H -1.241 1.834 2.818", "H -2.829 -1.285 0.104", "H -2.469 -1.440 -1.936"], "the products' complex": ["C 0.532 2.984 -1.279", "Si 0.768 1.813 0.119", "O 1.256 2.649 1.452", "O 1.893 0.690 -0.304", "N -0.800 -2.203 -1.335", "Si 0.256 -1.420 -2.585", "O -1.120 0.467 2.869", "P -1.320 -0.040 1.451", "O -0.671 1.062 0.439", "O -0.539 -1.342 1.183", "O -2.777 -0.141 1.031", "O -3.412 -1.186 -1.314", "O 2.055 -1.230 1.627", "O 1.447 0.849 3.505", "H 1.479 3.490 -1.527", "H -0.212 3.754 -1.022", "H 0.182 2.450 -2.175", "H 1.413 2.098 2.263", "H 2.078 -0.041 0.336", "H -1.812 -1.946 -1.474", "H -0.100 -2.052 -3.871", "H -0.083 0.012 -2.569", "H 1.653 -1.700 -2.210", "H -0.605 -1.878 -0.325", "H -0.738 -3.229 -1.343", "H -3.531 -0.461 -1.946", "H -3.201 -0.744 -0.437", "H 2.497 -2.084 1.523", "H 1.072 -1.396 1.505", "H 1.868 0.099 3.040", "H 0.472 0.676 3.372"]}, "run_times": ["search by a learned potential (OrbMol-v2) plus a model of solvation (31 atoms): 613 s on 32 vCPUs (AMD EPYC).", "convergence of saddles, with the descents to their ends, by B3LYP-D4 in C-PCM water, in PySCF, 6 runs (31 atoms): 788 to 2,534 s each on 16 vCPUs (AMD EPYC, Intel Xeon).", "relaxation of the lowest candidates by B3LYP-D4 in C-PCM water, in PySCF, 4 runs (31 atoms): 175 to 798 s each on 16 vCPUs (AMD EPYC, Intel Xeon).", "vibrations by B3LYP-D4 in C-PCM water, in PySCF, 5 runs (31 atoms): 757 to 1,721 s each on 32 vCPUs (AMD EPYC, Intel Xeon).", "def2-TZVPD single points in PySCF, in four functionals in SMD water, and in ωB97M-V also in C-PCM and a vacuum, 8 runs (31 atoms): 664 to 1,375 s each on 8 vCPUs (AMD EPYC, Intel Xeon).", "search by a learned potential (OrbMol-v2) plus a model of solvation, 3 runs (15 to 16 atoms): 89 to 438 s each on 16 vCPUs (AMD EPYC).", "relaxation of the lowest candidates by B3LYP-D4 in C-PCM water, in PySCF, 4 runs (7 to 16 atoms): 19 to 199 s each on 4 vCPUs (AMD EPYC).", "vibrations by B3LYP-D4 in C-PCM water, in PySCF, 3 runs (15 to 16 atoms): 146 to 207 s each on 16 vCPUs (AMD EPYC, Intel Xeon).", "search by a learned potential (OrbMol-v2) plus a model of solvation, 2 runs (7 to 8 atoms): 22 to 161 s each on 4 vCPUs (AMD EPYC).", "vibrations by B3LYP-D4 in C-PCM water, in PySCF, 2 runs (7 to 8 atoms): 32 to 79 s each on 4 vCPUs (AMD EPYC).", "relaxation of the lowest candidates by B3LYP-D4 in C-PCM water, in PySCF (16 atoms): 241 s on 8 vCPUs (AMD EPYC).", "def2-TZVPD single points in PySCF, in four functionals in SMD water, and in ωB97M-V also in C-PCM and a vacuum, 5 runs (7 to 16 atoms): 45 to 360 s each on 4 vCPUs (AMD EPYC)."]}